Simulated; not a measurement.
{"reaction": "AlCl(NMe2)2 → AlCl(NMe2) + NMe2", "what": "Loss of NMe2 from chlorobis(dimethylamido)aluminium as a radical, in the gas", "ligands": {"NMe2": "dimethylamido"}, "about": "Each species is calculated as one uncharged molecule in vacuum, in its lowest form found, whatever its form in a real solid, liquid or vapour. Molecules are chosen to fill series, and some have never been made.", "series": ["Loss of NMe2 from MCl(NMe2)2 as a radical, in the gas", "Loss of X from AlClX2 as a radical, in the gas", "Loss of NMe2 from Al(NMe2)2Z as a radical, in the gas", "Loss of NMe2 from Al(NMe2)ₙCl₃₋ₙ as a radical, in the gas"], "method": {"program": "The DFT code, in Gaussian basis sets, with all electrons and scalar relativity (X2C).", "structures": "Shapes, conformers and spins were searched with the learned potential OrbMol-v2. The lowest few of each spin were then relaxed in PBE0-D3(BJ), which also gave the harmonic vibrations. That used x2c-TZVPPall on C and H, and the energies' basis on other atoms.", "energies": "Single points on those structures, each with a search for lower electronic states, in x2c-TZVPPall (quadruple zeta from K on) with added diffuse functions, and with no counterpoise correction. Open shells are unrestricted, and so is a singlet where that lowers it. Each species has the spin that is lowest in ωB97M-V, which is the main method. ωB97M(2) is a double hybrid.", "CCSD(T)": "On restricted Hartree–Fock orbitals, in x2c-TZVPPall, plus MP2's change on going to x2c-QZVPPall with added diffuse functions. Hf to Hg instead have cc-pwCVTZ-PP and cc-pwCVQZ-PP, with core potentials. The valence is correlated, with any shells just under it, and the rest is frozen. It isn't extrapolated to a complete basis.", "thermal_terms": "An ideal gas at 1 bar, of rigid rotors with PBE0-D3(BJ)'s unscaled harmonic vibrations. The entropy of modes under about 100 cm⁻¹ is damped by Grimme's formula. Only one conformer counts, so entropies and free energies of floppy molecules are rough. All the methods share these terms, and the spin–orbit shift.", "charges_and_bond_orders": "Intrinsic charges and spin populations come from the DFT code's own form of intrinsic atomic orbitals, and bond orders are Wiberg–Mayer indices in similar orbitals.", "spin_orbit_coupling": "Only degenerate radicals' first-order lowering is counted, from their PBE0 orbitals, or for a free atom from the DFT code's built-in PBE atom."}, "check_against_measurements": "This reaction counts as unchecked, as the check had too few cases like it. On 36 measured main-group bond enthalpies (nearly all to H, halogens or alkyls, and none of them to Ga or In), ωB97M-V is off by a mean of 10 kJ/mol (3.1%), and passes the marks that were set beforehand.", "check_of_the_search": "Of 139 random reactions that were searched again, with 2.5 times the effort and other random starts, 0 of 263 species and 2 of 32 saddles came out over 4 kJ/mol lower. The largest fall in a barrier was 41 kJ/mol (13%). The reaction enthalpies moved by a mean of 0.1 kJ/mol (0.04%). That leaves out 1 whose repeat hadn't ended.", "products_less_reactants": {"enthalpy_at_298_K_kJ_per_mol": {"ωB97M-V": 388.5, "PBE0-D3(BJ)": 357.8, "r²SCAN-D4": 347.4, "ωB97M(2)": 383.9, "CCSD(T)": 384.5}, "agreement": "The 5 values agree on its sign. They span 41 kJ/mol, or 11% of ωB97M-V's.", "its_parts_kJ_per_mol": {"ωB97M-V electronic energy": 401.6, "spin–orbit shift": 0.0, "PBE0-D3(BJ) zero-point energy": -15.4, "heating to 298 K": 2.3}, "PBE0-D3(BJ)_entropy_at_298_K_J_per_mol_K": 193, "ωB97M-V_Gibbs_energy_at_1_bar_kJ_per_mol": {"298 K": 331, "500 K": 291, "700 K": 252}, "D3(BJ)_dispersion's_part_of_PBE0's_value_kJ_per_mol": 11.9}, "the_broken_bond_in_PBE0-D3(BJ)": {"ligand": "NMe2", "distances_Å": {"Al–N": 1.766}, "bond_order": 0.88, "relaxed_force_constant_N_per_m": 395, "ligand's_intrinsic_charge_e": -0.38, "ligand's_Bader_charge_e": -0.79, "electronic_energy_to_part_the_unrelaxed_fragments_kJ_per_mol": 375, "their_relaxation_afterwards_kJ_per_mol": {"the rest": -3, "the ligand": -2}}, "ceilings_on_the_rate": {"method": "A rough ceiling, as no path was searched: the equilibrium constant, times the rate at which the two products would rejoin if every collision of hard spheres 5 Å across did so, and at most kT/h. A barrier to rejoining, a change of spin or the need to line up makes the real rate lower, perhaps by powers of ten. It's the forward rate alone, in the high-pressure limit, so a small molecule at a reactor's pressure can be far slower, and a surface far faster. The rates aren't checked against measurements, and an error of 10 kJ/mol changes one 8-fold at 300 °C. The methods share their entropies, whose error can be tenfold too, and isn't in the spread.", "200 °C": {"log10_of_the_rate_per_s": {"ωB97M-V": -22.9, "PBE0-D3(BJ)": -19.5, "r²SCAN-D4": -18.4, "ωB97M(2)": -22.4, "CCSD(T)": -22.5}, "spread_across_methods_in_powers_of_ten": 4.5, "in_ωB97M-V": {"set_by": "the products' parting", "ΔH_kJ_per_mol": 387, "log10_of_the_prefactor_of_exp(−ΔH/RT)_per_s": 19.8}}, "300 °C": {"log10_of_the_rate_per_s": {"ωB97M-V": -15.5, "PBE0-D3(BJ)": -12.7, "r²SCAN-D4": -11.7, "ωB97M(2)": -15.0, "CCSD(T)": -15.1}, "spread_across_methods_in_powers_of_ten": 3.7, "in_ωB97M-V": {"set_by": "the products' parting", "ΔH_kJ_per_mol": 386, "log10_of_the_prefactor_of_exp(−ΔH/RT)_per_s": 19.7}}, "400 °C": {"log10_of_the_rate_per_s": {"ωB97M-V": -10.2, "PBE0-D3(BJ)": -7.9, "r²SCAN-D4": -7.1, "ωB97M(2)": -9.9, "CCSD(T)": -9.9}, "spread_across_methods_in_powers_of_ten": 3.2, "in_ωB97M-V": {"set_by": "the products' parting", "ΔH_kJ_per_mol": 385, "log10_of_the_prefactor_of_exp(−ΔH/RT)_per_s": 19.7}}}, "species": [{"species": "AlCl(NMe2)2", "name": "chlorobis(dimethylamido)aluminium", "formula": "C4H12AlClN2", "spin": "singlet", "starts_relaxed": {"by the learned potential": 32, "by DFT, until clearly higher": 1}, "in_PBE0-D3(BJ)": {"bonds_to_the_centre": [{"ligand": "Cl", "count": 1, "distances_Å": {"Al–Cl": 2.104}, "bond_order": 0.92, "relaxed_force_constant_N_per_m": 244, "ligand's_intrinsic_charge_e": -0.39}, {"ligand": "NMe2", "count": 2, "distances_Å": {"Al–N": 1.765}, "bond_order": 0.88, "relaxed_force_constant_N_per_m": 395, "ligand's_intrinsic_charge_e": -0.38}], "angles_degrees": {"Cl–Al–N": [118], "N–Al–N": [125]}, "centre's_charge_e": {"intrinsic": 1.14, "Bader": 2.42}, "dipole_moment_D": 2.15, "highest_filled_level_eV": -6.23, "orbital_gap_eV": 5.77, "zero_point_energy_kJ_per_mol": 437.9, "entropy_at_298_K_J_per_mol_K": 441, "strongest_harmonic_infrared_bands_[cm⁻¹,km/mol]": [[651, 103], [1033, 268], [1223, 152], [2982, 400], [3016, 179]], "atoms_Å": "Al 0.000 0.000 0.000; Cl -2.018 0.591 -0.069; C -0.311 -1.352 2.463; N 0.485 -1.113 1.282; C 1.685 -1.913 1.266; H 0.237 -1.088 3.378; H -1.230 -0.764 2.441; H -0.594 -2.410 2.545; H 2.234 -1.788 0.332; H 1.446 -2.981 1.364; H 2.362 -1.655 2.093; C 2.526 0.671 -1.133; N 1.087 0.651 -1.230; C 0.618 1.263 -2.451; H 2.864 0.285 -0.170; H 2.912 1.695 -1.228; H 2.999 0.071 -1.922; H -0.473 1.271 -2.490; H 0.962 2.303 -2.533; H 0.984 0.727 -3.337"}}, {"species": "AlCl(NMe2)", "name": "chloro(dimethylamido)aluminium", "formula": "C2H6AlClN", "spin": "doublet", "⟨S²⟩_in_ωB97M-V": 0.751, "starts_relaxed": {"by the learned potential": 24, "by DFT, until clearly higher": 1}, "in_PBE0-D3(BJ)": {"bonds_to_the_centre": [{"ligand": "Cl", "count": 1, "distances_Å": {"Al–Cl": 2.119}, "bond_order": 0.96, "relaxed_force_constant_N_per_m": 224, "ligand's_intrinsic_charge_e": -0.38}, {"ligand": "NMe2", "count": 1, "distances_Å": {"Al–N": 1.772}, "bond_order": 0.96, "relaxed_force_constant_N_per_m": 378, "ligand's_intrinsic_charge_e": -0.35}], "angles_degrees": {"Cl–Al–N": [117]}, "centre's_charge_e": {"intrinsic": 0.73, "Bader": 1.61}, "centre's_intrinsic_spin_population": 0.88, "dipole_moment_D": 2.22, "highest_filled_level_eV": -6.12, "orbital_gap_eV": 3.47, "zero_point_energy_kJ_per_mol": 219.7, "entropy_at_298_K_J_per_mol_K": 355, "strongest_harmonic_infrared_bands_[cm⁻¹,km/mol]": [[494, 79], [1018, 115], [1218, 63], [2989, 174], [3028, 78]], "atoms_Å": "Al 0.000 0.000 0.000; Cl -0.492 1.556 -1.352; C 2.158 -1.565 0.944; N 1.694 -0.518 0.063; C 2.755 0.041 -0.741; H 2.921 -1.194 1.640; H 1.334 -1.968 1.538; H 2.602 -2.396 0.381; H 2.374 0.827 -1.395; H 3.223 -0.727 -1.371; H 3.543 0.476 -0.112"}}, {"species": "NMe2", "name": "dimethylaminyl radical", "formula": "C2H6N", "smiles": "C[N]C", "spin": "doublet", "⟨S²⟩_in_ωB97M-V": 0.754}], "run_times": ["search over shapes, conformers and spins, with the learned potential OrbMol-v2, 3 runs (9 to 20 atoms): 11 to 102 s each on 4 vCPUs (AMD EPYC).", "PBE0-D3(BJ) relaxations and vibrations, in the DFT code (20 atoms): 168 s on 8 vCPUs (AMD EPYC).", "single points in four functionals, with PBE0's charges and bond orders, in the DFT code (20 atoms): 107 s on 8 vCPUs (AMD EPYC).", "PBE0-D3(BJ) relaxations and vibrations, in the DFT code, 2 runs (9 to 11 atoms): 16 to 117 s each on 4 vCPUs (AMD EPYC).", "single points in four functionals, with PBE0's charges and bond orders, in the DFT code, 2 runs (9 to 11 atoms): 31 to 70 s each on 4 vCPUs (AMD EPYC).", "CCSD(T) in a triple-zeta basis, and MP2 in a quadruple-zeta one, in the DFT code, 2 runs (11 to 20 atoms): 80 to 373 s each on 16 vCPUs (AMD EPYC).", "CCSD(T) in a triple-zeta basis, and MP2 in a quadruple-zeta one, in the DFT code (9 atoms): 28 s on 8 vCPUs (AMD EPYC).", "PBE0-D3(BJ) single points of the two unrelaxed fragments, in the DFT code (11 atoms): 9 s on 4 vCPUs (AMD EPYC)."]}